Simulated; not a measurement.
{"formula": "TaCo2", "space_group": "P6_3/mmc", "property": "surface energy and work function", "of": {"face": "(1 0 -1 1)", "termination": "half a plane of Co, with 2 Co at 0.29 Å beneath it as cut"}, "method": {"name": "r²SCAN on a slab", "program": "dft", "known_error": "In our r²SCAN tests on four faces of Fe and Ni, work functions were 0.25 to 1.0 eV too low, and Fe's mean surface energy matched measurement; other magnets' are untested."}, "notes": ["Those differ slightly, which adds to the error of any difference between the runs, and can by itself fail a check.", "The slab was started in the crystal's magnetic order, and no other was tried at the face.", "The surface stress is rough: in our test on one face of a metal, it went from 0.8 to 1.9 N/m with the mesh and the thickness.", "The moments are sizes, for each element's outermost atoms, however deep those lie. Each is within a sphere whose radius is about 0.4 of its atom's shortest bond, so a change in that bond at the face changes the value by that alone.", "The cut leaves half of one plane on each side, and a face that ends in a whole plane can have very different values.", "The cut breaks 45.1 Ta–Co (2.75 to 2.82 Å), 16.6 Co–Co (2.34 to 2.40 Å) and 7.1 Ta–Ta (2.91 Å) bonds per nm², for the two new faces together.", "The slab is bare and stoichiometric. A learned potential (PET-OMat) chose its cut and starting positions, from which r²SCAN relaxed it. A reconstruction may have been missed, and no other thickness was tried.", "The values leave out spin–orbit coupling.", "The remaining notes are on the crystal's structure and ground state.", "r²SCAN puts the magnetic metals Cr, Fe and Co too low in energy beside many of their compounds, so one that has been made can seem unstable, most of all where that element is among its competing phases.", "r²SCAN can give a metal moments that are too large, or that the real one lacks, and can choose the wrong order."], "caution": "The crystal's structure or ground state is in some doubt; see the notes after the results.", "values": {"surface_energy_J_per_m2": 2.89, "work_function_eV": 4.24, "tensile_surface_stress_averaged_over_directions_N_per_m": 2.8, "outer_atoms_move_out_from_slab_middle_A": {"Co": -0.38}, "moment_within_spheres_of_topmost_atoms_μB": {"Co": 1.7}, "their_moment_within_spheres_in_the_crystal_μB": {"Co": 1.7}}, "structure": {"cell": {"a": 4.784, "c": 7.766}, "sites": [["Ta", "4f", "1/3", "2/3", 0.0584], ["Co", "2a", 0, 0, 0], ["Co", "6h", 0.8297, 0.6594, 0.25]], "relaxed_in": "r²SCAN", "starting_structure": "a calculated one from the Materials Project", "slab": {"atoms": 72, "thickness_A": 11.0, "surface_cell": {"a": 4.78, "b": 17.6, "gamma": 90.0}}}, "ground_state": {"method": "r²SCAN", "program": "dft", "energy_above_hull_meV_per_atom": 38, "magnetic_order": "ferromagnetic", "kind_of_order_is_decided_in_this_method": false}, "notes_on_the_results": {"notes": ["Another cut of this face gives 2.92 J/m², as the mean of its two sides.", "Another cut of this face gives 2.91 J/m², as the mean of its two sides.", "The remaining notes are on the crystal's structure and ground state.", "Another structure of this formula, one built by analogy in space group I4/mmm, lies 16 meV per atom below the crystal.", "The magnetic order is undecided, since the lowest states are too close to rank with confidence."]}, "run_times": {"this_property": ["The learned potential PET-OMat, first guess at the structure, which DFT may not use (12 atoms): 8 s on 4 vCPUs (Intel Xeon).", "The learned potential PET-OMat, screening and relaxations of candidate slabs, 3 runs (at most 96 atoms): from 54 s (1 face) to 5.2 min (12 faces) on 16 vCPUs, summing to 8.3 min.", "r²SCAN relaxation in a fixed cell, 5 runs (spin-polarised, cell with vacuum): from 86 s (24 atoms, 64 k-points, 7 steps) to 13 min (72 atoms, 16 k-points, 7 steps) on 16 vCPUs (AMD EPYC), summing to 34 min.", "r²SCAN single point, 8 runs (spin-polarised): from 14 s (12 atoms, 1,296 k-points) to 5.6 min (36 atoms, 72 k-points, cell with vacuum) on 16 vCPUs (AMD EPYC), summing to 18 min.", "r²SCAN single point (72 atoms, 36 k-points, spin-polarised, cell with vacuum): 7.0 min on 32 vCPUs (AMD EPYC).", "r²SCAN single point (72 atoms, 48 k-points, spin-polarised, cell with vacuum): 34 min on 32 vCPUs (AMD EPYC).", "Together these used 38 vCPU-hours.", "These runs were for 5 cuts of its faces together."]}}